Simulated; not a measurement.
{"property": "how strain changes a point defect's energies", "host": "L1₂ Al3Sc", "formula": "Al3Sc", "defect": "Cu on a site of Sc", "symbol": "Cu_Sc", "method": "Plane-wave PAW DFT, in a supercell of 108 sites with 6×6×6 k-points, Methfessel–Paxton smearing of 0.2 eV and the defect's own symmetry, at 0 K and without vibrations, dispersion or spin–orbit coupling. It started on that site and was rattled and relaxed, and no other site was searched. PBEsol relaxed the atoms to 0.005 eV/Å without strain, and to 0.01 at each strain of the series. r²SCAN and RPBE each moved the atoms again, without strain. Each method has its own lattice and elastic constants, and its cutoff's middle is 390 eV in PBEsol, 450 eV in r²SCAN and 390 eV in RPBE. Each relaxed cell was searched for lower electronic states of that symmetry. A strained one starts from the unstrained structure and magnetic order, so another form may come lower under strain. Dipoles come from the stress less the perfect supercell's, averaged over the defect's own symmetry.", "known_error": "On about 4×4×4 k-points the main method (PBEsol, or RPBE in Fe, Co and Ni) missed 63 measured volumes of solutes and vacancies in elemental metals by just over 25% of their mean size on average, with every clear sign right, which narrowly fails a mark that was set beforehand. It was worst in iron and for both vacancies that were checked, whose contractions came out about twice the measured ones. No compound was checked. The series' departures from straight lines depend on the k-mesh, and are unsure.", "definitions": "Strain and stress are positive in tension. The conventional cell's a lies along x and its b in the plane of x and y, and tensors are listed as xx, yy, zz, yz, xz and xy. The elastic dipole is minus the formation energy's slope in the strain, with the atoms' chemical potentials fixed. The relaxation volume is that energy's slope in the pressure, where 1 Å³ is 6.24 meV/GPa. It's the crystal's change of volume at a fixed number of sites. An atom's listed neighbours are only its nearest, and may leave out bonds that are over about a tenth longer. Under biaxial strain the crystal is a film on the named plane with a free face, and under uniaxial stress a bar along the named direction with free sides, both by linear elasticity. Slopes are for the printed orientation under each equivalent plane or direction. The series takes at each sign the one that lowers the energy most, as if the defect could turn.", "notes": [], "host_crystal": {"space_group": "Pm-3m", "a_b_c_Å": {"PBEsol": [4.071, 4.071, 4.071], "r²SCAN": [4.086, 4.086, 4.086], "RPBE": [4.138, 4.138, 4.138]}, "volume_per_atom_Å3": {"PBEsol": 16.87, "r²SCAN": 17.06, "RPBE": 17.71}, "bulk_modulus_GPa": {"PBEsol": 92, "r²SCAN": 94, "RPBE": 83}, "elastic_constants_in_PBEsol_GPa": {"C11": 192, "C12": 42, "C44": 78}}, "structure_in_PBEsol": {"point_group_within_0.04_Å": "4mm", "in_words": "One Cu has 4 Al at 2.55 Å and 4 Al at 2.83 Å, and lies 0.49 Å from a site of Sc, which in the perfect crystal has 12 neighbours at a mean 2.88 Å.", "nearest_atoms_Å": ["Cu 0.00 0.00 0.00", "Al 0.00 1.54 2.04", "Al 2.04 1.54 0.00", "Al 0.00 1.54 -2.04", "Al -2.04 1.54 0.00", "Al 1.97 -0.49 1.97", "Al 1.97 -0.49 -1.97", "Al -1.97 -0.49 1.97", "Al -1.97 -0.49 -1.97"]}, "Bader_charges_and_volumes_in_PBEsol": "Cu -0.98 e and 18.3 Å³; the perfect host's Al -0.36 e and 18.4 Å³; the perfect host's Sc +1.09 e and 12.2 Å³", "elastic_dipole_eV": {"PBEsol": [-2.3, -1.1, -2.3, 0.0, 0.0, 0.0], "r²SCAN": [-2.9, -1.5, -2.9, 0.0, 0.0, 0.0], "RPBE": [-2.1, -1.0, -2.1, 0.0, 0.0, 0.0]}, "relaxation_volume_Å3": {"PBEsol": -3.3, "r²SCAN": -4.1, "RPBE": -3.3}, "slopes_of_the_formation_energy": {"meV_per_%_of_biaxial_strain": {"(0 0 1), (1 0 0)": {"PBEsol": 24, "r²SCAN": 32, "RPBE": 22}, "(0 1 0)": {"PBEsol": 42, "r²SCAN": 52, "RPBE": 37}}, "meV_per_%_of_strain_under_uniaxial_stress": {"[1 0 0], [0 0 1]": {"PBEsol": 17, "r²SCAN": 21, "RPBE": 15}, "[0 1 0]": {"PBEsol": 3, "r²SCAN": 5, "RPBE": 3}}}, "agreement_of_the_methods": "Each of the defect's volumes and slopes has 3 methods. Of the 4 that aren't close to zero, they agree on every sign, and their range is a median 29% of the largest size.", "series_in_PBEsol": {"hydrostatic_pressure": {"volume_change_%": [-1.5, 0.0, 1.5], "pressure_GPa": [1.42, 0.0, -1.33], "defect": {"change_in_formation_energy_meV": [-32, 0, 26], "mean_distance_from_Cu_to_its_8_nearest_Al_Å": [2.694, 2.692, 2.694]}}, "biaxial_strain_on_(0 0 1)_unless_another_is_named": {"strain_%": [-2.0, -1.0, 0.0, 1.0, 2.0], "stress_GPa": [-4.75, -2.26, 0.0, 2.05, 3.88], "volume_change_per_unit_strain": 1.56, "defect": {"plane": ["(0 1 0)", "(0 1 0)", null, "(0 0 1)", "(0 0 1)"], "change_in_formation_energy_meV": [-116, -50, 0, 14, 12], "mean_distance_from_Cu_to_its_8_nearest_Al_Å": [2.652, 2.672, 2.692, 2.686, 2.684]}}, "uniaxial_stress_along_[1 0 0]_unless_another_is_named": {"strain_%": [-1.0, 0.0, 1.0], "stress_GPa": [-1.79, 0.0, 1.74], "volume_change_per_unit_strain": 0.64, "defect": {"direction": ["[1 0 0]", null, "[0 1 0]"], "change_in_formation_energy_meV": [-21, 0, -3], "mean_distance_from_Cu_to_its_8_nearest_Al_Å": [2.684, 2.692, 2.678]}}}, "run_times": ["PBEsol relaxation, in the DFT code (108 atoms): 45 s on 32 vCPUs (AMD EPYC).", "PBEsol relaxation and search for lower states of the perfect supercell, in the DFT code (108 atoms): 32 s on 32 vCPUs (AMD EPYC).", "PBEsol relaxation and search for lower states, in the DFT code (108 atoms): 242 s on 32 vCPUs (AMD EPYC).", "PBEsol relaxations and searches for lower states under strain of the perfect supercell, in the DFT code, 5 runs (108 atoms): 64 to 226 s each on 32 vCPUs (AMD EPYC).", "PBEsol relaxations and searches for lower states under strain, in the DFT code, 3 runs (108 atoms): 390 to 866 s each on 32 vCPUs (AMD EPYC).", "r²SCAN relaxation and search for lower states of the perfect supercell, in the DFT code (108 atoms): 53 s on 32 vCPUs (AMD EPYC).", "r²SCAN relaxation and search for lower states, in the DFT code (108 atoms): 352 s on 32 vCPUs (AMD EPYC).", "RPBE relaxation and search for lower states of the perfect supercell, in the DFT code (108 atoms): 46 s on 32 vCPUs (AMD EPYC).", "RPBE relaxation and search for lower states, in the DFT code (108 atoms): 161 s on 32 vCPUs (AMD EPYC)."]}